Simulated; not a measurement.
{"formula": "Ba3(BH4)3(BO3)", "space_group": "Cmc2_1", "property": "refractive index and optical absorption", "method": {"name": "r²SCAN by independent particles, moved to HSE06's gap, without excitons, local fields, phonons or spin–orbit coupling", "program": "dft", "known_error": "In our tests on 54 crystals with direct gaps over 1.2 eV, it missed the refractive index measured below the gap by 3% on average, while Abbe numbers were about a quarter too high, and absorption near the edge was often only half the measured."}, "notes": ["The remaining notes are on the crystal's structure and ground state.", "The gap in r²SCAN is typically 20 to 30% too narrow, by our tests."], "structure": {"cell": {"a": 9.905, "b": 8.878, "c": 13.152}, "sites": [["Ba", "4a", 0, 0.0641, 0], ["Ba", "8b", 0.2343, 0.2233, 0.2665], ["H", "4a", 0, 0.3753, 0.7965], ["H", "4a", 0, 0.4054, 0.3247], ["H", "8b", 0.0991, 0.4861, 0.2022], ["H", "8b", 0.1272, 0.2257, 0.462], ["H", "8b", 0.1745, 0.3236, 0.9746], ["H", "8b", 0.1994, 0.1253, 0.5865], ["H", "8b", 0.239, 0.3424, 0.5572], ["B", "4a", 0, 0.003, 0.2741], ["B", "4a", 0, 0.5005, 0.7568], ["B", "8b", 0.2236, 0.2177, 0.5197], ["O", "4a", 0, 0.109, 0.1969], ["O", "8b", 0.1207, 0.0426, 0.817]], "relaxed_in": "r²SCAN", "starting_structure": "a guess, made by putting other elements into another crystal's structure, and relaxing or resizing it with learned potentials"}, "values": {"refractive_index_at_long_wavelengths": 1.62, "electronic_permittivity": 2.62, "refractive_index_at_589_nm": 1.64, "refractive_index_at_589_nm_by_polarisation": {"along a": 1.65, "along b": 1.63, "along c": 1.64}, "birefringence_at_long_wavelengths": 0.016, "birefringence_at_589_nm": 0.017, "abbe_number": 51, "onset_of_direct_absorption_at_1_per_μm_eV": 6.42, "onset_above_band_gap_eV": 1.01, "onset_of_direct_absorption_at_10_per_μm_eV": 7.41, "direct_absorption_at_589_nm_per_μm": 0, "efficiency_of_an_ideal_solar_cell_0.5_μm_thick_by_direct_absorption_percent": 0.0}, "ground_state": {"method": "r²SCAN", "program": "dft", "energy_above_hull_meV_per_atom": 0, "magnetic_order": "none"}, "notes_on_the_results": {"notes": ["Every transition is moved up by 1.09 eV, which makes the least direct gap 5.41 eV, as in HSE06. That is also its band gap.", "The transition across r²SCAN's least direct gap, at Γ, is forbidden or nearly so: its Kane energy 2|p|²/m is under 0.01 eV. The first transition at that point whose mean Kane energy is 1 eV or more lies 1.97 eV higher.", "Direct absorption that is under 1 per μm, but can still matter in a thick piece, begins at the least direct gap of 5.41 eV.", "Some polarisation reaches 1 per μm at 6.28 eV, and at 6.56 eV all of them do, a spread of 0.29 eV. By axis, it is first reached at 6.47 eV along a, 6.44 eV along b and 6.28 eV along c. In between, the strongest absorption falls back to 1.3 per μm, at 6.44 eV.", "Up to 12 eV, the mean ε₂, smoothed by 0.1 eV, has a peak of 4.3 at 10.2 eV.", "The onsets share the error of HSE06's gap. In our tests on crystals other than halides to which it gave 4 to 6 eV, HSE06 missed 14 measured band gaps by 0.4 eV on average, nearly always too narrow, and 28 edges of absorption by as much, either way."]}, "run_times": {"this_property": ["HSE06 single point with band energies (44 atoms, 16 k-points, bands at 3 k-points): 29 s on 16 vCPUs (AMD EPYC).", "r²SCAN single point with independent-particle optics (44 atoms, 48 k-points, 24-point k-mesh for the optics, 228 bands, k·p interpolation between the k-points): 47 s on 16 vCPUs (Intel Xeon).", "r²SCAN single point with independent-particle optics (44 atoms, 48 k-points, 1 k-point for the optics, 104 empty bands): 18 s on 16 vCPUs (AMD EPYC).", "Together these used 25 vCPU-minutes."]}}